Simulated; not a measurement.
{"title": "A matched pair for the selective deposition of Mo: MoCp₂H₂, with SiMe₃(NMe₂) as the inhibitor, on TiN(100) and on Al₂O₃", "precursor": "MoCp₂H₂ [bis(cyclopentadienyl)dihydridomolybdenum]", "inhibitor": "SiMe₃(NMe₂) [(dimethylamino)trimethylsilane]", "co-reactant": "H₂ [hydrogen]", "series": ["Selective deposition: each precursor, after SiMe₃(NMe₂) [(dimethylamino)trimethylsilane], on two surfaces. The first is bare TiN(100), and the second is amorphous Al₂O₃ with 7.2 OH per nm²", "Selective deposition: MoCp₂H₂ [bis(cyclopentadienyl)dihydridomolybdenum], after each inhibitor, on two surfaces. The first is bare TiN(100), and the second is amorphous Al₂O₃ with 7.2 OH per nm²"], "method": "Plane-wave PAW DFT, on periodic slabs. Learned potentials quenched any glass and proposed the poses and paths, and r²SCAN+rVV10 refined the lowest, so it gives the structures, bond lengths and charges. The other functionals' energies are single points on those structures, with hybrids only where the slab has a gap. A lower pose or path may exist, and only a few sorts of first reaction were searched. On a layer those were up to three sorts at what is left of the surface, and one attack on the inhibitor.", "known_errors": "Such calculations failed our test of whether they predict a measured selectivity. A kinetic rule, which we fixed beforehand, turned their energies into a call of growth on one surface, on the other, or with no selectivity. It was right for 22 of 50 published cases (44%), where always saying “no selectivity” is right for 25. Of the 25 selective cases it got 6 and had 3 backwards, and it called 9 of the other 25 selective. Where all the functionals agreed it was right for 19 of 38. On 24 further cases it got 11, as does that same guess. This tests the slabs, the energies and that rule together, and says nothing of any one energy's accuracy. The simpler comparisons of rates that are given here weren't tested themselves, and neither they nor the methods' agreement should be read as a forecast of whether or where a film grows. Each surface is one small, ideal patch, which is taken to stay as it is. A rate is that of the most reactive site that was found, however scarce, so a face with few such sites can seem as reactive as one with many. Steps, grain boundaries, dirt, later reactions, the precursor's decomposition in the gas and the growth of nuclei are left out, so a ratio of first steps' rates isn't a film's selectivity. This method's transition states missed our check against measurements: r²SCAN+rVV10 put 18 of 19, mostly of small molecules on silicon and metals, lower against the gas than experiments do, and was off by 0.38 eV on average (76% of their mean size, or 3.7 decades in a rate at 250 °C), and rev-vdW-DF2 by 0.30 eV (59%). A second check judged r²SCAN+rVV10's mean errors by pass marks that we fixed beforehand. Its measurements are mostly of small molecules, and its desorptions mostly of weakly bound ones, near 200 K. The 55 free-energy barriers to desorption from metals were 22% off, mostly too high, which passes, but is no better than guessing one value for all (rev-vdW-DF2 was 30% off, mostly too low, and misses). Without Au and Ag r²SCAN+rVV10's error is 32%, which would miss. The 31 on bare oxides and graphite were 18% off, which passes (rev-vdW-DF2 was 29% off, and misses). The 20 prefactors of desorption were 1.5 decades off, mostly too high, which only just passes, but is no better than guessing one value for all. The 16 free-energy barriers to a first reaction on metals were 26% off, mostly too low, which misses (rev-vdW-DF2 was 26% off, mostly too low, and misses). The 14 free-energy barriers to a layer's decomposition on metals were 51% off, mostly too high, which misses, and is no better than guessing one value for all (rev-vdW-DF2 was 50% off, and misses). The worst was four times too high, in a perfect layer that left its fragments no free site, and 3 more layers gave no value. The 10 chances that a precursor reacts at a collision were 4.2 decades off, too high in 8, which misses, and is no better than guessing one value for all (rev-vdW-DF2 was 4.0 decades off, too high in 8, and misses). About half of those references are our estimates from the dose that saturates a face, whereas the calculation is for its best site. The 12 chances that H₂ or CH₄ reacts at a collision with a metal were 1.6 decades off, too high in 12, which passes (rev-vdW-DF2 was 1.0 decades off, too high in 10, and passes). The 43 full layers' densities were 27% off, which misses. On metals the outcome was right for 42 of 43 molecules that react on heating, and 18 of 27 that leave whole, which misses. Another 5 of its slowest cases hadn't ended. No rate was checked for a precursor of Mo, Ru or Hf, on a native oxide, or for any precursor on a layer. The Al₂O₃ slab isn't in its lowest form. The values here count from the slab as it was prepared, unless they say otherwise.", "definitions": "Energies are electronic ones, in eV, with no zero-point term. A binding energy, a top and a reaction energy count from the surface and the molecule apart, and are negative where they lie lower. A reaction's top is its highest saddle, or what stands in for one, and its products may lie higher still. Its barrier is that top above the whole molecule's bound state, as it's given. No barrier was searched between that state and the gas or a path's start, so the desorption barrier is taken as the binding's size. A reaction's values are those of the site where its path was followed, and its product may lie lower at another. A table of the fastest reaction's rates takes each method's own fastest at each temperature. But on a layer each reaction's way in from the gas was followed too, and gives the top where it's the harder step. A layer's loss counts from the intact layer, with any co-reactant apart. It's that of one of the better-held molecules, so a weaker one may go sooner, and the last ones later. A method that has no value for it is given r²SCAN+rVV10's in the fates. Those and the uptakes are a freshly dosed layer's, before any co-reactant. A star marks what is bound to the surface, and ·H a molecule or ligand that has taken up a hydrogen.", "rates": {"about": "Rates are by transition-state theory, from each named method's energies on r²SCAN+rVV10's structures, with a value for each temperature. The spread is the range of the methods' logarithms. rev-vdW-DF2 and optB88-vdW are close kin, so their agreement shows little. Gases are ideal, with their translation, rigid rotation, symmetry number and spin. Calculated vibrations are r²SCAN+rVV10's harmonic ones, of the whole molecule and of the surface's light atoms that it engages. A small imaginary one counts as real, and any under 50 cm⁻¹ is raised to that. Estimated vibrations come from a rule of ours, which turns a gas's rigid motions into soft vibrations and is fitted to calculated ones, so their prefactors are only typical ones. On 919 calculated states, most of them outside that fit, it misses the free energy's thermal part by 12% on average (about 13-fold in a rate at 280 °C), and by far more with bulky ligands, so it's shifted to match a like calculated state where there is one. For a bulky precursor that is bonded or reacting on an insulator's layer, that shift instead comes from fits of ours to how tightly its structure is held, made on about 4,000 calculated states. With each face left out in turn, they miss those states' thermal part by 5% on average (about threefold in a rate at 250 °C). They're less sure in the most crowded states, and at a top that is no saddle. Every site is taken to cover 0.2 nm², to match the calculated one, to ignore its neighbours and to trap each molecule that strikes it while it's empty. Desorption follows from that by detailed balance. “At once” marks a constant over kT/h, about 10¹³ s⁻¹, where this theory fails and no spread is given. A reaction's rate is how fast an unreacted site is converted for good, if that were its only reaction. A product can fall back until its by-product leaves, or until a further step uses it up, which is assumed to take a second. Only the time that a site spends unreacted is counted, so a rate can exceed that step's. A layer's group that leaves as a molecule counts as lost only once it's in the gas. An H atom that splits off an arriving molecule on a metal is assumed not to return. The rate includes the wait for a molecule, so it can't exceed the collisions, and methods that all reach that limit may still differ on the barrier. Tunnelling, other conformers and a weakly bound molecule's free gliding are left out, so the spread isn't the whole error. These are single steps on an ideal face, and not rates of growth.", "celsius": [150, 250, 350], "pressures_Pa": {"precursor": 10, "inhibitor": 100, "co-reactant": 100}}, "surfaces": {"TiN(100)": {"is": "bare TiN(100)", "work_function_eV": {"r²SCAN+rVV10": 2.79}}, "Al₂O₃": {"is": "amorphous Al₂O₃ with 7.2 OH per nm²", "note": "This is one patch of 1.1 nm² of one glass, whose sites differ from each other and from other patches'.", "slab's_band_edges_from_the_vacuum_eV": {"r²SCAN+rVV10": {"highest_filled": -6.72, "lowest_empty": -2.14}, "HSE06-D3(BJ)": {"highest_filled": -7.6, "lowest_empty": -1.92}}}}, "precursor_on_the_clean_surfaces": {"TiN(100)": {"cell": "1.16 nm², 104 atoms before the gas, 3×3 k-points and 510 eV", "doubts": ["Some of these results are doubtful; see the notes after them."], "whole_molecule": {"held_by": "1 bond between its Mo and the face's N, 1 bond between its C and the face's Ti and 2 bonds between its H and the face's Ti", "shortest_distances_Å": {"its Mo to the face's N": 2.15, "its C to the face's Ti": 2.34, "its H to the face's Ti": 1.98}, "its_most_stretched_bond": "Mo–C, by 103%", "bader_charge_of_the_bound_molecule_e": -0.88, "binding_energy_eV": {"r²SCAN+rVV10": -2.17, "rev-vdW-DF2": -1.79, "optB88-vdW": -2.03, "spread": "0.38 eV (18%)"}, "vibrations": "calculated"}, "fastest_reaction_by_r²SCAN+rVV10_at_250_C": {"equation": "MoCp₂H₂ → MoH₂(C₅H₅)* + C₅H₅*", "doubts": ["Some of these results are doubtful; see the notes after them."], "sort": "scission of its Mo–C₅H₅ bond", "lengths_at_its_top_Å": {"Mo–C, parting": 5.2}, "bader_charge_of_the_gas's_atoms_at_its_end_e": -0.97, "reaction_energy_eV": {"r²SCAN+rVV10": -2.32, "rev-vdW-DF2": -1.91, "optB88-vdW": -2.2, "spread": "0.41 eV (18%)"}, "vibrations": "calculated", "log10_prefactor_per_second_at_250_C": 13.2, "notes_on_the_results": {"doubts": ["By r²SCAN+rVV10 at 250 °C its product mostly falls back, so its rate rests on the assumed further step, and would be higher if that is quicker.", "One of its bonds parts where no saddle was located, so its saddle is that of another stage.", "On its path the molecule comes near its periodic image, so the values include that contact."]}}, "other_reactions": [{"equation": "MoCp₂H₂ → C₁₀H₁₁Mo* + H*, by C–H scission, with the H going to the face's N", "doubts": ["Some of these results are doubtful; see the notes after them."], "r²SCAN+rVV10": {"reaction_energy_eV": -1.12}, "notes_on_the_results": {"doubts": ["At 250 °C its product mostly falls back.", "On its path the molecule comes near its periodic image, so the values include that contact."]}}], "notes_on_the_results": {"doubts": ["The bound molecule comes within 2.2 Å of its periodic image, so its energy includes that contact.", "The bound molecule has a bond far longer than in the gas (Mo–C, by 103%), so it's only loosely called whole. Its binding, and the barriers that count from it, are those of a molecule that has already opened or partly come apart."]}}, "Al₂O₃": {"cell": "1.11 nm², 111 atoms before the gas, 1×1 k-points and 540 eV", "whole_molecule": {"held_by": "no bond or hydrogen bond, going by distances", "shortest_distances_Å": {"its H to the face's Al": 1.94}, "its_most_stretched_bond": "Mo–C, by 5%", "bader_charge_of_the_bound_molecule_e": 0.03, "binding_energy_eV": {"r²SCAN+rVV10": -1.13, "rev-vdW-DF2": -1.0, "optB88-vdW": -1.26, "HSE06-D3(BJ)": -1.23, "ωB97M-V": -1.23, "spread": "0.26 eV (23%)"}, "vibrations": "calculated", "desorption": {"log10_prefactor_per_second_at_250_C": 17.4, "log10_rate_constant_per_second": {"r²SCAN+rVV10": [5.3, 7.6, 9.2], "rev-vdW-DF2": [6.8, 8.9, 10.2], "optB88-vdW": [3.8, 6.4, 8.1], "HSE06-D3(BJ)": [4.1, 6.6, 8.3], "ωB97M-V": [4.1, 6.7, 8.4], "spread": [3.0, 2.5, 2.1]}}}, "fastest_reaction_by_r²SCAN+rVV10_at_250_C": {"equation": "O–H* + MoCp₂H₂ → O–MoH₂(C₅H₅)* + CpH", "sort": "exchange of its C₅H₅ with the face's O–H", "lengths_at_its_top_Å": {"O–H, parting": 1.31, "H–C, forming": 1.31, "Mo–O, forming": 1.94}, "reaction_energy_with_the_by_product_in_the_gas_eV": {"r²SCAN+rVV10": 0.65, "rev-vdW-DF2": 0.61, "optB88-vdW": 0.38, "HSE06-D3(BJ)": 0.65, "ωB97M-V": 0.72, "spread": "0.34 eV (52%)"}, "desorption_barrier_of_the_by_product_eV": {"r²SCAN+rVV10": 0.71, "rev-vdW-DF2": 0.63, "optB88-vdW": 0.78, "HSE06-D3(BJ)": 0.62, "ωB97M-V": 0.53, "spread": "0.25 eV (35%)"}, "vibrations": "calculated", "log10_prefactor_per_second_at_250_C": 12.6}, "other_reactions": [{"equation": "MoCp₂H₂ → MoH(C₅H₅)₂* + H*", "r²SCAN+rVV10": {"reaction_energy_eV": 0.74}, "notes_on_the_results": {"doubts": ["At 250 °C its product mostly falls back."]}}, {"equation": "O–H* + MoCp₂H₂ → O–MoH(C₅H₅)₂* + H₂", "r²SCAN+rVV10": {"reaction_energy_with_the_by_product_in_the_gas_eV": -0.11}}]}}, "inhibitor_on_the_clean_surfaces": {"TiN(100)": {"cell": "1.16 nm², 104 atoms before the gas, 3×3 k-points and 510 eV", "whole_molecule": {"held_by": "1 bond between its N and the face's Ti", "shortest_distances_Å": {"its N to the face's Ti": 2.53}, "its_most_stretched_bond": "Si–N, by 3%", "bader_charge_of_the_bound_molecule_e": -0.07, "binding_energy_eV": {"r²SCAN+rVV10": -1.21, "rev-vdW-DF2": -0.98, "optB88-vdW": -1.16, "spread": "0.23 eV (19%)"}, "vibrations": "calculated", "desorption": {"log10_prefactor_per_second_at_250_C": 19.3, "log10_rate_constant_per_second": {"r²SCAN+rVV10": [6.1, 8.7, 10.4], "rev-vdW-DF2": [8.9, 10.9, 12.2], "optB88-vdW": [6.8, 9.2, 10.8], "spread": [2.8, 2.2, 1.8]}}}, "fastest_reaction_by_r²SCAN+rVV10_at_250_C": {"equation": "SiMe₃(NMe₂) → C₅H₁₄NSi* + H*, by C–H scission, on the face's metal atoms", "doubts": ["Some of these results are doubtful; see the notes after them."], "sort": "scission of one of its C–H bonds on the face's metal atoms", "lengths_at_its_top_Å": {"C–H, parting": 1.67}, "bader_charge_of_the_gas's_atoms_at_its_end_e": -1.1, "vibrations": "calculated", "log10_prefactor_per_second_at_250_C": 12.3, "notes_on_the_results": {"doubts": ["By r²SCAN+rVV10 at 250 °C its H could return within a second, so its rate holds only if that H is carried off."]}}, "other_reactions": [{"equation": "SiMe₃(NMe₂) → C₅H₁₄NSi* + H*, by C–H scission, with the H going to the face's N", "notes_on_the_results": {"doubts": ["At 250 °C its product mostly falls back."]}}, {"equation": "SiMe₃(NMe₂) → SiMe₃* + NMe₂*", "notes_on_the_results": {"doubts": ["At 250 °C its product mostly falls back."]}}]}, "Al₂O₃": {"cell": "1.11 nm², 111 atoms before the gas, 1×1 k-points and 540 eV", "whole_molecule": {"held_by": "1 bond between its N and the face's Al", "shortest_distances_Å": {"its N to the face's Al": 2.11}, "its_most_stretched_bond": "Si–N, by 6%", "bader_charge_of_the_bound_molecule_e": 0.01, "binding_energy_eV": {"r²SCAN+rVV10": -1.18, "rev-vdW-DF2": -1.04, "optB88-vdW": -1.27, "HSE06-D3(BJ)": -1.15, "ωB97M-V": -1.3, "spread": "0.26 eV (22%)"}, "vibrations": "calculated", "desorption": {"log10_prefactor_per_second_at_250_C": 20.1, "log10_rate_constant_per_second": {"r²SCAN+rVV10": [7.9, 10.2, 11.8], "rev-vdW-DF2": [9.6, 11.6, 12.9], "optB88-vdW": [6.8, 9.4, 11.1], "HSE06-D3(BJ)": [8.2, 10.5, 12.0], "ωB97M-V": [6.4, 9.1, 10.8], "spread": [3.2, 2.5, 2.1]}}}, "fastest_reaction_by_r²SCAN+rVV10_at_250_C": {"equation": "O–H* + SiMe₃(NMe₂) → O–SiMe₃* + HNMe₂", "doubts": ["Some of these results are doubtful; see the notes after them."], "sort": "exchange of its NMe₂ with the face's O–H", "lengths_at_its_top_Å": {"O–H, parting": 1.99, "H–N, forming": 1.04, "Si–O, forming": 2.71}, "reaction_energy_with_the_by_product_in_the_gas_eV": {"r²SCAN+rVV10": -1.04, "rev-vdW-DF2": -0.95, "optB88-vdW": -1.1, "HSE06-D3(BJ)": -1.12, "ωB97M-V": -1.07, "spread": "0.17 eV (16%)"}, "desorption_barrier_of_the_by_product_eV": {"r²SCAN+rVV10": 0.86, "rev-vdW-DF2": 0.82, "optB88-vdW": 0.94, "HSE06-D3(BJ)": 0.86, "ωB97M-V": 0.81, "spread": "0.13 eV (15%)"}, "vibrations": "calculated", "log10_prefactor_per_second_at_250_C": 13.1, "notes_on_the_results": {"doubts": ["Its saddle is very loose, or another motion's."]}}, "other_reactions": [{"equation": "SiMe₃(NMe₂) → SiMe₃* + NMe₂*", "notes_on_the_results": {"doubts": ["At 250 °C its product mostly falls back."]}}]}}, "inhibitor_layers": {"TiN(100)": {"form": "a layer of SiC₅H₁₄N from SiMe₃(NMe₂), held by C–Ti and N–Ti bonds (SiMe₃(NMe₂) → SiC₅H₁₄N* + ½ H₂)", "doubts": ["Some of these results are doubtful; see the notes after them."], "molecules_in_the_cell": 4, "molecules_per_nm2": 2.2, "height_Å": 5.5, "bonds_to_the_face": {"C–Ti": {"for_each_molecule": 1.0, "mean_Å": 2.22}, "N–Ti": {"for_each_molecule": 1.0, "mean_Å": 2.41}}, "share_of_the_face_hidden_from_above": 0.92, "widest_opening_from_above_Å": 1.5, "widest_opening_with_one_missing_Å": 5.3, "energy_of_adding_the_first_eV": {"r²SCAN+rVV10": -0.99, "rev-vdW-DF2": -0.67, "optB88-vdW": -0.88, "spread": "0.32 eV (32%)"}, "notes_on_the_results": {"doubts": ["By r²SCAN+rVV10 this form wouldn't be taken up in 100 s at 100 Pa and then stay for a second, between 100 and 300 °C, so the layer may not form.", "The program warned of the cell with 1 molecule (density in vacuum).", "The program warned of the cell with 2 molecules (density in vacuum).", "The program warned of the cell with 3 molecules (density in vacuum).", "The program warned of the cell with 4 molecules (density in vacuum).", "The program warned of the cell with 5 molecules (density in vacuum).", "The program warned of the layer with a hole (density in vacuum)."]}}, "Al₂O₃": {"form": "a layer of SiC₃H₉ from SiMe₃(NMe₂), held by Si–O bonds, in place of some of the face's H (SiMe₃(NMe₂) + H* → SiC₃H₉* + C₂H₇N)", "molecules_in_the_cell": 3, "molecules_per_nm2": 2.7, "height_Å": 3.8, "bonds_to_the_face": {"Si–O": {"for_each_molecule": 1.0, "mean_Å": 1.63}}, "share_of_the_face_hidden_from_above": 0.8, "widest_opening_from_above_Å": 3.7, "widest_opening_with_one_missing_Å": 4.5, "face's_protons_left_in_the_cell": {"O–H": 5}, "energy_of_adding_the_first_eV": {"r²SCAN+rVV10": -1.11, "rev-vdW-DF2": -0.98, "optB88-vdW": -1.13, "HSE06-D3(BJ)": -1.21, "ωB97M-V": -1.12, "spread": "0.23 eV (21%)"}, "loss_by_heat": {"equation": "C₃H₉OSi* + H* → C₃H₁₀OSi", "note": "In r²SCAN+rVV10 its top is crossed far faster than this, and the rate is set by the escape of what leaves.", "reaction_energy_with_the_by_product_adsorbed_eV": {"r²SCAN+rVV10": 0.43, "rev-vdW-DF2": 0.39, "optB88-vdW": 0.38, "HSE06-D3(BJ)": 0.45, "ωB97M-V": 0.38, "spread": "0.07 eV (16%)"}, "reaction_energy_with_the_by_product_in_the_gas_eV": {"r²SCAN+rVV10": 1.61, "rev-vdW-DF2": 1.56, "optB88-vdW": 1.82, "HSE06-D3(BJ)": 1.65, "ωB97M-V": 1.65, "spread": "0.26 eV (16%)"}, "vibrations": "calculated", "log10_rate_per_molecule_per_second": {"r²SCAN+rVV10": [0.8, 4.3, 6.6], "rev-vdW-DF2": [1.3, 4.7, 7.0], "optB88-vdW": [-1.7, 2.3, 5.0], "HSE06-D3(BJ)": [0.3, 3.9, 6.3], "ωB97M-V": [0.2, 3.8, 6.3], "spread": [3.0, 2.4, 2.0]}}, "loss_by_H₂": {"equation": "C₃H₉OSi* + H₂ → C₃H₁₀OSi + H*", "reaction_energy_with_the_by_product_in_the_gas_eV": {"r²SCAN+rVV10": 2.01, "rev-vdW-DF2": 1.84, "optB88-vdW": 2.13, "HSE06-D3(BJ)": 1.99, "ωB97M-V": 2.03, "spread": "0.29 eV (14%)"}, "vibrations": "calculated", "log10_rate_per_molecule_per_second": {"r²SCAN+rVV10": [-19.6, -15.1, -12.1], "rev-vdW-DF2": [-19.2, -14.9, -11.9], "optB88-vdW": [-20.4, -15.8, -12.7], "HSE06-D3(BJ)": [-19.1, -14.8, -11.8], "ωB97M-V": [-21.3, -16.5, -13.3], "spread": [2.2, 1.7, 1.5]}}}}, "precursor_on_a_full_layer": {"TiN(100)": "It wasn't calculated, since this layer isn't shown to stay at any of these temperatures, by any of the methods.", "Al₂O₃": {"note": "These take the layer as given, though r²SCAN+rVV10 doesn't show it to stay at 150 or 250 or 350 °C.", "cell": "1.11 nm², with 147 atoms in the slab and its layer, 1×1 k-points and a cutoff of 540 eV", "not_searched": ["The clean face's reaction O–H* + MoCp₂H₂ → O–MoH(C₅H₅)₂* + H₂ wasn't searched here.", "The clean face's reaction MoCp₂H₂ → MoH(C₅H₅)₂* + H* wasn't searched here."], "whole_molecule": {"held_by": "no bond or hydrogen bond, going by distances", "shortest_distances_Å": {"its C to an inhibitor's H": 2.63}, "height_of_its_Mo_above_the_undisturbed_layer's_highest_heavy_atom_Å": 1.4, "bader_charge_of_the_bound_molecule_e": 0.01, "binding_energy_eV": {"r²SCAN+rVV10": -0.64, "rev-vdW-DF2": -0.59, "optB88-vdW": -0.86, "HSE06-D3(BJ)": -0.74, "ωB97M-V": -0.77, "spread": "0.27 eV (42%)"}, "vibrations": "estimated", "desorption": {"log10_prefactor_per_second_at_250_C": 17.0, "log10_rate_constant_per_second": {"r²SCAN+rVV10": [10.8, 12.0, 12.8], "rev-vdW-DF2": [11.3, 12.5, "at once"], "optB88-vdW": [8.1, 9.9, 11.0], "HSE06-D3(BJ)": [9.6, 11.0, 12.0], "ωB97M-V": [9.2, 10.8, 11.7], "spread": [3.2, 2.6, null]}}}}}, "precursor_on_a_layer_with_one_molecule_missing": {"TiN(100)": "It wasn't calculated, since this layer isn't shown to stay at any of these temperatures, by any of the methods.", "Al₂O₃": {"note": "These take the layer as given, though r²SCAN+rVV10 doesn't show it to stay at 150 or 250 or 350 °C.", "cell": "1.11 nm², with 135 atoms in the slab and its layer, 1×1 k-points and a cutoff of 540 eV", "not_searched": ["The clean face's reaction O–H* + MoCp₂H₂ → O–MoH(C₅H₅)₂* + H₂ wasn't searched here.", "The clean face's reaction MoCp₂H₂ → MoH(C₅H₅)₂* + H* wasn't searched here."], "whole_molecule": {"held_by": "no bond or hydrogen bond, going by distances", "shortest_distances_Å": {"its H to the face's O": 2.04}, "height_of_its_Mo_above_the_undisturbed_layer's_highest_heavy_atom_Å": 0.1, "bader_charge_of_the_bound_molecule_e": 0.03, "binding_energy_eV": {"r²SCAN+rVV10": -0.88, "rev-vdW-DF2": -0.78, "optB88-vdW": -1.08, "HSE06-D3(BJ)": -1.02, "ωB97M-V": -1.0, "spread": "0.30 eV (34%)"}, "vibrations": "estimated", "desorption": {"log10_prefactor_per_second_at_250_C": 17.0, "log10_rate_constant_per_second": {"r²SCAN+rVV10": [7.8, 9.6, 10.8], "rev-vdW-DF2": [9.1, 10.7, 11.7], "optB88-vdW": [5.5, 7.7, 9.2], "HSE06-D3(BJ)": [6.2, 8.3, 9.7], "ωB97M-V": [6.5, 8.5, 9.9], "spread": [3.6, 3.0, 2.5]}}}, "fastest_reaction_by_r²SCAN+rVV10_at_250_C": {"equation": "O–H* + MoCp₂H₂ → O–MoH₂(C₅H₅)* + CpH", "sort": "exchange of its C₅H₅ with the face's O–H", "lengths_at_its_top_Å": {"O–H, parting": 1.27, "H–C, forming": 1.37, "Mo–O, forming": 2.0}, "reaction_energy_with_the_by_product_in_the_gas_eV": {"r²SCAN+rVV10": 0.72, "rev-vdW-DF2": 0.7, "optB88-vdW": 0.38, "HSE06-D3(BJ)": 0.7, "ωB97M-V": 0.72, "spread": "0.34 eV (47%)"}, "vibrations": "estimated", "log10_prefactor_per_second_at_250_C": 11.3}}}, "comparison": {"about": "These are calculated steps on ideal slabs, and no forecast of whether or where a film grows, even where the methods agree. A rule that we built on such steps called 22 of 50 published cases of selective deposition rightly (44%), where always saying “no selectivity” gets 25. What follows comes from the same states as the rates above. The precursor's uptake is how often an empty site gains it for at least a second. Where the bound molecule stays that long, every collision is assumed to count, less any that a calculated saddle before that state turns back. Otherwise it's the collisions times the chance of its likeliest reaction that leaves its central atom there. It has a range where a product can fall back or carry that atom off, or where the whole molecule, if it ignored its neighbours, would fill most sites but leaves within a second, as the further step that uses that state up takes a second or no time. Where r²SCAN+rVV10 has a by-product leave within that second, its calculated exit is the further step, and gives no range. By our own criterion the inhibitor stays where a lone molecule takes the layer's form within 100 s at 100 Pa, and then can't return to the gas within a second. A form that loses an H to a metal, or an acidic one to a bare metallic nitride's N or a metal's adsorbed O (whose hop to the metal is assumed), stays instead unless it's over 0.2 eV uphill in free energy, with that H adsorbed or gone as H₂ at 0.1 Pa, and always where we lack the H's energy. The layer is then taken to be complete, unless heat removes one of its molecules, or takes one over the top of a scission on a metal (other than a β hydrogen's), within a second, which may only thin it, and the precursor then has no rate. Nor has it where a form that wouldn't last crosses such a top, or loses one of two fragments other than H, sooner than it returns to the gas. Otherwise, where no form stays the surface is taken to be clean, though a few molecules may still break there, and where only another form does, whose layer wasn't calculated, the precursor has no rate. A layer is full by our own cut-off on what a further molecule gains, and a missing molecule's site is as it was before the inhibitor came. Further bonds, cross-links and reactions of a molecule's leftover ligands are left out, and only a few sorts of loss were searched. A form that has given off a by-product is assumed not to return, though on a hydroxylated oxide it might, by taking a neighbouring OH's proton.", "the_inhibitor's_fate": {"TiN(100)": {"r²SCAN+rVV10": ["reacts too slowly to stay", "reacts too slowly to stay", "reacts too slowly to stay"], "rev-vdW-DF2": ["reacts too slowly to stay", "reacts too slowly to stay", "reacts too slowly to stay"], "optB88-vdW": ["reacts too slowly to stay", "reacts too slowly to stay", "reacts too slowly to stay"]}, "Al₂O₃": {"r²SCAN+rVV10": ["thins or decomposes", "thins or decomposes", "thins or decomposes"], "rev-vdW-DF2": ["thins or decomposes", "thins or decomposes", "thins or decomposes"], "optB88-vdW": ["stays", "thins or decomposes", "thins or decomposes"], "HSE06-D3(BJ)": ["thins or decomposes", "thins or decomposes", "thins or decomposes"], "ωB97M-V": ["thins or decomposes", "thins or decomposes", "thins or decomposes"]}}, "log10_of_the_precursor's_uptake_on_TiN(100)_over_that_on_Al₂O₃": {"without the inhibitor": {"r²SCAN+rVV10": [11.8, 10.5, 9.5], "rev-vdW-DF2": [12.2, 10.7, "7.6 to 9.8"], "optB88-vdW": ["0.0 to 8.4", 7.7, 7.0], "spread": [12.2, 3.0, 2.8]}}, "at_250_C": {"the inhibitor": "By r²SCAN+rVV10, on TiN(100) the inhibitor reacts too slowly to stay, and on Al₂O₃ it thins or decomposes. On TiN(100) the inhibitor would react in about 10^4.5 s, so a longer dose or a slightly lower barrier would leave some of it. On Al₂O₃ heat removes a better-held molecule of the layer in about 10^-4 s (C₃H₉OSi* + H* → C₃H₁₀OSi, +1.6 eV). What that leaves can differ from the calculated gap.", "without the inhibitor": "By r²SCAN+rVV10, on TiN(100) the precursor binds by 2.2 eV and stays, and is assumed to be taken up at every collision, which is an upper limit, as any barrier on its way in is left out. On TiN(100) its bound state already has a bond far longer than in the gas, and so is partly reacted. On Al₂O₃ the precursor is taken up by reacting (O–H* + MoCp₂H₂ → O–MoH₂(C₅H₅)* + CpH), at about 10^-6 s⁻¹. Its calculated uptake is at least tenfold faster on TiN(100) by all 3 methods."}}, "run_times": {"about": "Measured hours of all the calculations that this pair draws on, most of which other records share. A card is a GPU.", "programs": ["dft", "dft", "PET-MAD-S 1.6.0", "simple-dftd3 1.7"], "r²SCAN+rVV10": {"core_hours": 1060.8, "card_hours": 0.46}, "rev-vdW-DF2": {"core_hours": 62.01}, "optB88-vdW": {"core_hours": 73.75}, "HSE06-D3(BJ)": {"core_hours": 43.05, "card_hours": 0.12}, "ωB97M-V": {"core_hours": 137.76, "card_hours": 0.19}, "searches, and other runs": {"core_hours": 681.11, "card_hours": 0.32}}}